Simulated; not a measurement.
{"formula": "MgV2O4", "space_group": "C2/c", "property": "Bader charges", "method": {"name": "r²SCAN+U (U = 1 eV on V), with Bader's analysis of the density", "program": "our DFT code", "known_error": "In our tests on over 100 crystals, our DFT code's and VASP's mean charges of an element differed by 0.01 e in the median, and by about 0.3 e at most, in perchlorates, where our DFT code's match a calculation with all the electrons."}, "notes": ["A Bader charge is not an oxidation state: in a salt it's usually smaller, and in an alloy it also counts how the atoms share the space.", "Our own script averages the atoms' charges, and gives any maximum of the density on a bond between two like atoms of a non-metal or metalloid to those atoms.", "The remaining notes are on the crystal's structure and ground state.", "In our tests on oxides, the gap in r²SCAN with a U missed measured ones by 0.5 eV on average, and was about as often too wide as too narrow.", "r²SCAN+U can choose the wrong magnetic order, or give one to a crystal that really has none.", "With a U, an order of the d orbitals can distort a crystal far more than it really does."], "structure": {"cell": {"a": 8.364, "b": 8.391, "c": 5.933, "beta": 134.43}, "sites": [["Mg", "4c", 0.25, 0.25, 0], ["V", "4a", 0, 0, 0], ["V", "4e", 0, 0.3701, 0.25], ["O", "8f", 0.0021, 0.2375, 0.5124], ["O", "8f", 0.2363, 0.0027, 0.9899]], "relaxed_in": "r²SCAN+U (U = 1 eV on V)", "starting_structure": "a calculated one from the Alexandria database"}, "values": {"mean_charges_e": {"Mg": 1.75, "V": 1.92, "O": -1.4}, "mean_basin_volumes_Å3": {"Mg": 4.4, "V": 8.7, "O": 13.1}}, "ground_state": {"method": "r²SCAN+U", "program": "our DFT code", "energy_above_hull_meV_per_atom": 64, "magnetic_order": "antiferromagnetic"}, "notes_on_the_results": {"notes": ["The remaining notes are on the crystal's structure and ground state.", "The crystal's structure is within 0.1 Å of space group Imma.", "The crystal's relaxation began in space group Imma with 14 atoms in the primitive cell, and didn't keep that symmetry.", "The crystal lies 64 meV per atom above another structure of this formula, one from the Materials Project in space group I4_1/a."]}, "run_times": {"this_property": ["Our DFT code, r²SCAN+U single point with Bader charges (28 atoms, 144 k-points, spin-polarised): 87 s on 16 vCPUs (AMD EPYC)."]}}